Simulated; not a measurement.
{"formula": "SrFeB", "space_group": "P4/nmm", "property": "optical response and colour of a metal", "method": {"name": "r²SCAN+rVV10", "program": "dft", "known_error": "In our tests on 21 metals, its reflectance near 633 nm missed the measured one by 4 percentage points in the median, but by 19 to 28 in copper, TiN and AuAl₂, and in an earlier test by 38 in VN."}, "notes": ["The spectrum is that of independent particles, without local fields or spin–orbit coupling. The free electrons' damping isn't calculated, but taken as 0.1 eV. The transitions between bands are smeared by 0.1 eV, and their lifetimes, which would smooth peaks and dips, are left out.", "A reflectance is a flat surface's at normal incidence, and the colour is that of its mirror reflection in daylight. They and ε are means over polarisations. The film is free-standing and has that mean ε, and the sunlight is AM1.5G. The sphere is far smaller than the wavelength, and a value for a range is a mean over photon energy.", "These are the figures of the magnetic order that is given, and can change much with that order. The plasma energy and colour can be far off if the moments are false. Local fields would change ε most for light polarised perpendicular to its layers.", "The lowest plasmon is taken as the first energy at which ε₁ rises through zero with an ε₂ under 2, or under 5 if that zero is sharp. The strongest peak of energy loss can lie far higher. Over 8 eV ε₁ often grazes zero, so the plasmon can be many eV wide, and another zero could have counted. Its energy hasn't been tested against measurement.", "The remaining notes are on the crystal's structure and ground state.", "r²SCAN puts the magnetic metals Cr, Fe and Co too low in energy beside many of their compounds, so one that has been made can seem unstable, most of all where that element is among its competing phases.", "r²SCAN+rVV10 can give a metal moments that are too large, or that the real one lacks, and can choose the wrong order."], "values": {"unscreened_plasma_energy_of_free_electrons_eV": 2.23, "least_unscreened_plasma_energy_over_polarisations_eV": 0.3, "polarisation_of_plasmon_and_onset": "across c", "lowest_plasmon_eV": 11.23, "interband_onset_eV": null, "reflectance_percent": {"450 nm": 30, "550 nm": 33, "633 nm": 36, "650 nm": 36}, "permittivity_at_633_nm": {"ε1": 2.5, "ε2": 8.9}, "interband_ε2": {"0.5 eV": 13, "0.75 eV": 29, "1 eV": 17, "1.25 eV": 13, "1.5 eV": 12, "2 eV": 8.7, "3 eV": 6.6, "5 eV": 4.2}, "colour_CIELAB": {"L*": 65, "a*": 1, "b*": 3, "C*": 3}, "sunlight_absorbed_by_an_opaque_piece_percent": 59, "daylight_through_a_10_nm_film_percent": 47, "width_of_hyperbolic_range_eV": 0.09, "absorption_of_a_small_sphere_in_water_um2_per_um3": {"400 to 700 nm": 22, "700 to 1350 nm": 10}, "mean_interband_ε2_from_800_to_2500_nm": 18}, "structure": {"origin_choice": 2, "cell": {"a": 3.699, "c": 8.757}, "sites": [["Sr", "2c", 0.25, 0.25, 0.2887], ["Fe", "2a", 0.75, 0.25, 0], ["B", "2c", 0.25, 0.25, 0.9173]], "relaxed_in": "r²SCAN+rVV10", "starting_structure": "a calculated one from the Alexandria database"}, "ground_state": {"method": "r²SCAN+rVV10", "program": "dft", "energy_above_hull_meV_per_atom": 148, "magnetic_order": "antiferromagnetic"}, "notes_on_the_results": {"notes": ["The free electrons' plasma energy is 2.23 eV (2.7 across c and 0.3 along c). The plasmon is given for light polarised across c, where the crystal conducts best. That polarisation's ε₁ first rises through zero at 0.50 eV, but with an ε₂ of 19 that is too damped to count as a plasmon. The lowest zero that is sharp, or has little loss, is the plasmon at 11.23 eV.", "Up to 8 eV, the mean ε₂ of the transitions between bands has local peaks of 29 at 0.8 eV and 7.2 at 4.4 eV. For light polarised across c, the ε₂ of the transitions between bands is already over 1 at 0.3 eV, the lowest energy that is looked at, so no onset is given. A clear window, in which it stays under 1 just above the plasmon, is looked for only where the plasmon lies under 5 eV.", "The absorption of a small sphere of it in water has no strong, clear peak between 0.5 and 5 eV, but rises to 78 μm² per μm³ by 5 eV. The sphere's plasmon needs ε₁ near −3.5 and a small ε₂.", "From 0.3 eV, the lowest energy that is looked at, to 0.39 eV the crystal is hyperbolic: ε₁ is negative for one polarisation and positive for another, and in both larger in size than ε₂. The loss matters least at 0.30 eV, where ε is −58 + 36i across c and 21 + 11i along c. Its upper end is set by the negative ε₁, and just beyond it ε is −20 + 20i across c."]}, "run_times": {"this_property": ["r²SCAN+rVV10 single point with independent-particle optics (12 atoms, 507 k-points, 169 bands, k·p interpolation between the k-points, spin-polarised): 61 s on 16 vCPUs (AMD EPYC)."]}}